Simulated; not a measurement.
{"formula": "K2NaScCl6", "space_group": "P2_1/c", "property": "relaxed structure and formation energy", "method": {"name": "r²SCAN+rVV10", "program": "dft"}, "notes": ["A learned potential took the relaxation's first steps, and DFT finished it. No distortion of lower symmetry was looked for, except any that an order of spins or orbitals brings, so the crystal may be unstable against one.", "The hull is built from a list of measured and predicted phases of these elements, in the same method. Most of those were relaxed by a learned potential and then loosely by DFT, which in a few left the potential's cell as it was.", "In our tests the cohesive energies of 22 transition metals missed by 0.4 eV per atom on average, and a compound carries its elements' errors in proportion.", "A label such as Cl1 counts that element's sites, in the structure's order.", "The formation energy is relative to bcc K, bcc Na, hcp Sc (ferromagnetic in r²SCAN+rVV10, unlike the real metal; the moments lower that metal by about 40 meV per Sc atom) and Cl₂ molecules.", "The gap of a halide in r²SCAN+rVV10 is typically 25 to 35% too narrow, by our tests."], "caution": "Some of these results are doubtful; see the notes after them.", "values": {"formation_energy_eV_per_atom": -2.405, "energy_above_hull_meV_per_atom": 0, "cohesive_energy_eV_per_atom": 3.91, "band_gap_eV": 4.6, "gap_is_direct": false, "least_direct_gap_eV": 4.61, "density_g_per_cm3": 2.31, "volume_Å3_per_atom": 25.85, "magnetic_order": "none", "dimensions_of_bonding": 3, "is_polar": false, "nearest_neighbours_Å": {"Sc–Cl": 2.48, "Na–Cl": 2.71, "K–Cl": 3.11}, "neighbours": {"K": "8 Cl at 3.11 to 3.47 Å [1 more Cl at 4.00 Å]", "Na": "6 Cl (2 at 2.71 and 4 at 2.75 Å) [NaCl₆ octahedron]", "Sc": "6 Cl (2 at 2.48 and 4 at 2.49 Å) [ScCl₆ octahedron]", "Cl1": "1 Sc at 2.48 Å, 1 Na at 2.71 Å and 2 K at 3.12 and 3.13 Å", "Cl2": "1 Sc at 2.49 Å, 1 Na at 2.75 Å and 3 K (1 at 3.11, 1 at 3.33 and 1 at 3.47 Å)", "Cl3": "1 Sc at 2.49 Å, 1 Na at 2.75 Å and 3 K (1 at 3.15, 1 at 3.35 and 1 at 3.46 Å)"}, "lowest_mixture_of_other_formulas": [{"formula": "K3ScCl6", "space_group": "P2_1/c", "share_of_atoms": 0.667, "formation_energy_eV_per_atom": -2.438, "structure_is_from": "the Materials Project"}, {"formula": "Na3ScCl6", "space_group": "P2_1/c", "share_of_atoms": 0.333, "formation_energy_eV_per_atom": -2.299, "structure_is_from": "the Materials Project"}], "energy_above_that_mixture_meV_per_atom": -14}, "structure": {"cell": {"a": 6.998, "b": 7.322, "c": 12.307, "beta": 124.93}, "sites": [["K", "4e", 0.2719, 0.0689, 0.7503], ["Na", "2a", 0, 0, 0], ["Sc", "2d", 0.5, 0, 0.5], ["Cl", "4e", 0.1759, 0.0162, 0.2614], ["Cl", "4e", 0.2521, 0.6871, 0.0428], ["Cl", "4e", 0.3592, 0.2141, 0.0427]], "relaxed_in": "r²SCAN+rVV10", "before_relaxation": {"source": "a calculated one from the Open Quantum Materials Database", "space_group": "P2_1/c", "cell": {"a": 7.17, "b": 7.341, "c": 12.498, "beta": 124.89}, "sites": [["K", "4e", 0.2675, 0.0626, 0.7511], ["Na", "2a", 0, 0, 0], ["Sc", "2d", 0.5, 0, 0.5], ["Cl", "4e", 0.1818, 0.0149, 0.2632], ["Cl", "4e", 0.2568, 0.6868, 0.0423], ["Cl", "4e", 0.3574, 0.2151, 0.0405]]}}, "notes_on_the_results": {"notes": ["Through its 6 Cl, Na shares corners with 6 Sc. Through its 6 Cl, Sc shares corners with 6 Na. That count leaves out K.", "Learned potentials relaxed some other structures of this formula and put them higher, and DFT didn't calculate them, so one may still be lower. The nearest is in space group Fm-3m, and is estimated to lie about 30 meV per atom higher.", "The relaxed crystal is itself among the listed phases, one from OQMD.", "No moments survive from a start with parallel spins.", "The band gap is indirect, from the zone-boundary point k = (0.5, 0.5, −0.5) to Γ. The least direct gap lies at Γ. Here k is in the reciprocal axes of the conventional cell."], "on_the_method": {"known_error": "On compounds with a large volume per atom in our tests, it missed measured formation enthalpies by 0.06 eV per atom and volumes by 1.7% on average. Its competing phases and elements may have used any of our builds. Put on one zero, their energies agreed within 0.13 meV per atom in nine of ten, but about one magnetic run in fifty ended in another state."}}, "run_times": {"relaxation_and_ground_state": ["The learned potential PET-MAD, first guess at the structure, which DFT may not use (20 atoms): 15 s on 4 vCPUs (Intel Xeon).", "r²SCAN+rVV10 single point, 2 runs (20 atoms): 8 s (24 k-points, spin-polarised) and 11 s (72 k-points) on 16 vCPUs.", "r²SCAN+rVV10 relaxation (20 atoms, 24 k-points, 5 steps): 10 s on 16 vCPUs (AMD EPYC).", "r²SCAN+rVV10 single point with band energies, 2 runs (20 atoms, 24 k-points): 4 s (bands at 25 k-points) and 21 s (bands at 54 k-points) on 16 vCPUs.", "Together these used 15 vCPU-minutes."]}}